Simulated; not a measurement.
{"formula": "BaCuAuGe2", "space_group": "I-4m2", "property": "Bader charges", "method": {"name": "r²SCAN, with Bader's analysis of the density", "program": "our DFT code", "known_error": "In our tests on over 100 crystals, our DFT code's and VASP's mean charges of an element differed by 0.01 e in the median, and by about 0.3 e at most, in perchlorates, where our DFT code's match a calculation with all the electrons."}, "notes": ["A Bader charge is not an oxidation state: in a salt it's usually smaller, and in an alloy it also counts how the atoms share the space.", "Our own script averages the atoms' charges, and gives any maximum of the density on a bond between two like atoms of a non-metal or metalloid to those atoms.", "Electrons between the atoms, as in an electride, count as an atom's unless the density has a maximum there.", "The values leave out spin–orbit coupling."], "structure": {"cell": {"a": 4.518, "c": 10.531}, "sites": [["Ba", "2a", 0, 0, 0], ["Cu", "2c", 0, 0.5, 0.25], ["Au", "2d", 0, 0.5, 0.75], ["Ge", "4e", 0, 0, 0.3726]], "relaxed_in": "r²SCAN", "starting_structure": "a calculated one from the Alexandria database"}, "values": {"mean_charges_e": {"Ba": 1.27, "Cu": -0.03, "Au": -0.74, "Ge": -0.25}, "mean_basin_volumes_Å3": {"Ba": 24.8, "Cu": 16.2, "Au": 24.1, "Ge": 21.2}}, "ground_state": {"method": "r²SCAN", "program": "our DFT code", "energy_above_hull_meV_per_atom": 52, "magnetic_order": "none"}, "run_times": {"this_property": ["Our DFT code, r²SCAN single point with Bader charges (5 atoms, 864 k-points): 25 s on 4 vCPUs (AMD EPYC)."]}}